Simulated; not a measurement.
{"formula": "CuZnGaSe3", "space_group": "Cm", "property": "point defect", "of": {"defect": "Li on Zn's site"}, "method": {"name": "r²SCAN supercell at one k-point, searched from several starting structures in PBEsol, corrected for its size, and set against HSE06's band edges", "program": "VASP 6.6.1, with our DFT code for the band edges and the permittivity, and pydefect 0.10.1 for the correction", "known_error": "Twenty-four acceptors' levels were 0.26 eV from measured ones on average, and mostly too deep; formation energies were 0.5 eV off for Schottky and Frenkel pairs, nearly all in halides, and a like calculation of neutral oxygen vacancies was 0.8 eV off."}, "notes": ["Charges from +1 to −1 were calculated, in a supercell of 48 atoms whose images lie 9.7 Å apart. There, at one mean-value k-point, away from Γ, VASP relaxed eight defect structures with PBEsol, and then, with r²SCAN, the best at each charge that the defect held. A relaxation stops, often at its first step in the second functional, once it is predicted to gain under 4 meV more in the first or 8 meV in the second, and that gain is counted. One that runs out of steps may have up to 50 meV left. The size correction (after Kumagai and Oba) uses a static permittivity of 10.3 to 10.9 by axis, from our DFT code's perturbation theory with r²SCAN. That functional gives this crystal a direct gap of only 0.43 eV, so the permittivity is a rough one, from a coarse k-mesh that avoids the points of high symmetry.", "Only the nearest neighbours are listed, so longer bonds may be left out.", "The remaining notes are on the crystal's structure and ground state.", "r²SCAN puts Cu's and Ag's filled d levels too high, so such a compound's gap is typically 0.6 to 1.1 eV too narrow, and can close."], "structure": {"cell": {"a": 13.153, "b": 3.971, "c": 5.63, "beta": 115.33}, "sites": [["Cu", "2a", 0, 0, 0], ["Zn", "2a", 0.3358, 0, 0.3422], ["Ga", "2a", 0.6635, 0, 0.6838], ["Se", "2a", 0.1636, 0, 0.4212], ["Se", "2a", 0.4996, 0, 0.763], ["Se", "2a", 0.8347, 0, 0.0857]], "relaxed_in": "r²SCAN", "starting_structure": "a calculated one from the Materials Project"}, "values": {"host_band_gap_eV": 1.19, "stable_charges": [0, -1], "transition_levels": [{"charges": "0/-1", "above_valence_band_eV": 0.04, "below_conduction_band_eV": 1.15, "kind": "shallow acceptor"}], "formation_energy_with_fermi_level_at_valence_band_top_eV": {"0": 0.52, "-1": 0.56}, "formation_energy_with_fermi_level_in_mid_gap_eV": -0.03, "growth_for_these_energies": {"favours_the_defect": "most", "chemical_potentials_from_elements_at_0_K_eV": {"Li": -2.34, "Zn": -1.64}, "in_equilibrium_with": ["the phases into which the crystal would decompose, in its place", "solid ZnSe from the Materials Project", "solid CuGaSe₂ from the Materials Project", "solid Cu₂GaSe₃ from OQMD", "solid LiGaSe₂ from the Materials Project"]}}, "ground_state": {"method": "r²SCAN", "program": "our DFT code", "energy_above_hull_meV_per_atom": 15, "magnetic_order": "none"}, "notes_on_the_results": {"notes": ["Aligned by the mean electrostatic potential, HSE06's valence-band top lies 0.56 eV below r²SCAN's, and its conduction-band bottom 0.20 eV above r²SCAN's, whose gap is 0.43 eV with the supercell's settings. Unless it is said below, a deep level stays put while those edges move, so its depth changes by that edge's shift.", "The level (0/−1) is shallow: no deeper state of its hole was found by a search that began in PBEsol, and a hydrogen-like model with a calculated band mass of 0.37 free-electron masses binds it by roughly 0.045 eV.", "At a charge of −1, it has 4 Se at 2.45 to 2.49 Å, where Zn had 4 Se at 2.43 to 2.49 Å.", "These energies put the crystal 15 meV per atom above its competing phases of other formulas, which is within the functional's error, so it is taken as level with them, which narrows the chemical potentials' range or fixes them.", "With the Fermi level less than 0.63 eV below the conduction-band bottom its energy is below zero, so it would form until it had pushed the Fermi level back."]}, "run_times": {"this_property": ["Our DFT code, r²SCAN single point (6 atoms, 64 k-points): 9 s on 4 vCPUs (AMD EPYC).", "Our DFT code, HSE06 single point with band energies (6 atoms, 135 k-points, bands at 3 k-points): 2.0 min on 16 vCPUs (AMD EPYC).", "Our DFT code, r²SCAN single point with band energies (6 atoms, 135 k-points, bands at 4 k-points): 13 s on 4 vCPUs (AMD EPYC).", "Our DFT code, r²SCAN DFPT permittivity and Born charges with their ground state (6 atoms, 72 k-points): 1.7 min on 16 vCPUs (AMD EPYC).", "Our DFT code, r²SCAN DFPT Γ-point phonons with their ground state (6 atoms, 72 k-points): 6.8 min on 16 vCPUs (AMD EPYC).", "pydefect, finite-size charge corrections, 12 runs: 1 to 4 s each on 4 vCPUs, summing to 27 s.", "Its runs, timed or not, include those on the perfect crystal, and any on an element, but not those behind its hull of competing phases."]}}